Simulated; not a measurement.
{"title": "Diffusion of O through MoP, as an interstitial", "series": ["Light impurities in MoP, between the sites", "O in conducting borides, oxides and phosphides, between the sites"], "method": "Plane-wave PAW DFT in VASP 6.6.1, in a neutral periodic cell of the ideal crystal, of fixed size, with no spin–orbit coupling. The supercells have no spin, though PBEsol tested the guest's main structures for a moment. The learned potentials PET-MAD-S 1.6 and PET-OMAD-S 1.0 proposed structures and shaped the optimiser's steps, and give none of the values. r²SCAN relaxed them with quicker settings: a coarse 2×2×2 k-mesh, a smearing of 0.2 eV, a cutoff of 400 eV, and softer PAW datasets, some with fewer semicore shells. Those also gave the guest's force constants, by central differences with the host held still. Its final energies are single points at 500 eV, with the recommended or harder datasets, on a 5×5×5 mesh in the coarse mesh's density (Harris's energy), extrapolated from a smearing of 0.1 eV to none. For those each structure was given any symmetry that it had within 0.1 Å, and stretched to those datasets' lattice, which was relaxed at 800 eV. r²SCAN+rVV10, PBEsol and RPBE gave single points at those structures on the coarse mesh, stretched to each one's own lattice (for r²SCAN+rVV10 only to first order, by the pressure), and take r²SCAN's correction for the mesh and its force constants. Each relaxed its own gases and elements.", "search": "Between them the potentials found 13 forms and tried 60 paths. r²SCAN's runs on those that could matter numbered 9 for single points, 1 for relaxations and 2 for searches for saddles. Each new saddle that converged was followed down to its ends. Twenty random cases were searched again, harder and from another seed but with the same potentials. They gave no path that was over 0.02 eV (1%) lower. The guest may push out a host atom that stays near, but the crystal has no other defect. In a real film, grain boundaries are often much faster than the lattice.", "definitions": "A migration barrier is the highest saddle of the lowest path found on which the guest can travel without end in those directions, over its lowest form. Directions are on the conventional cell's three axes. The diffusivity is a lone interstitial's, from harmonic transition-state theory for each hop found, summed over the crystal's network of them. It counts only the guest's own vibrations, and leaves out the host's, tunnelling, recrossing, expansion, melting and changes of phase. The theory fails where a barrier is under a few kT, and an error of 0.1 eV is 0.75 decades at 400 °C. The activation energy and D₀ are those of the tangent to ln D against 1/kT. The permeability is the interstitials' steady flux times a film's thickness, with 1 bar of each named gas on one side and no guest on the other. It assumes a dilute solution, surfaces in equilibrium with the gases, and that no compound of the guest forms, so under a reactive gas it's only a coefficient, to be scaled down to the guest's real activity. A relaxation volume is the defect's swelling of the crystal at a fixed shape: the rise in the cell's pressure times its volume, over the bulk modulus for an even scaling of the perfect crystal. A free crystal's can differ much where the crystal is anisotropic or its atoms shift under pressure, and a small one even in sign. The strain energy is roughly what the even swelling would release, and hasn't been taken off.", "known_errors": "The main method was set against measurements of B, C, N or O in compounds: 1 of its activation energies was off by 8% (0.17 eV too high). That had too few cases for a verdict. Any other quantity here is unchecked. In tests, a still finer mesh moved barriers by up to 0.04 eV (3%) in eight cases, harder datasets at 600 eV by up to 0.01 eV (1%) in six, and a self-consistent density by as much in five. The fine mesh's own correction can be 0.2 eV (about 10%), so the path that the coarse one chose may not be quite the lowest. The cell's size wasn't tested. Relaxation volumes come from the coarse mesh, and were up to 12% off for five interstitials, and probably about 20% for copper's vacancy, though one doubtful test gave 50%. A hop that seemed to lie well under the highest had only one single point, which can miss its top.", "host": {"name": "MoP", "structure": "WC type", "space_group": "P-6m2 (187)", "r²SCAN lattice constants, Å": [3.237, 3.237, 3.184], "r²SCAN bulk modulus, under a uniform stretch with no relaxation, GPa": 233, "supercell": "128 sites, about 13 Å or more from their images", "formation energy, eV per atom": {"r²SCAN": -0.7, "r²SCAN+rVV10": -0.72, "PBEsol": -0.76, "RPBE": -0.63}, "r²SCAN mean Bader charges, e": {"Mo": 0.76, "P": -0.76}}, "traps": "In r²SCAN, the Mo vacancy binds this guest by 0.89 eV. In r²SCAN, the P vacancy binds this guest by 2.73 eV. Such traps lower the effective diffusivity, but not the steady permeation by interstitials.", "values": {"migration barrier within the (0 0 1) plane, eV": {"static": {"r²SCAN": 2.33, "r²SCAN+rVV10": 2.38, "PBEsol": 2.25, "RPBE": 2.12}, "with zero-point energies": {"r²SCAN": 2.32, "r²SCAN+rVV10": 2.37, "PBEsol": 2.23, "RPBE": 2.1}}, "migration barrier in all three dimensions, eV": {"static": {"r²SCAN": 2.36, "r²SCAN+rVV10": 2.39, "PBEsol": 2.25, "RPBE": 2.12}, "with zero-point energies": {"r²SCAN": 2.34, "r²SCAN+rVV10": 2.37, "PBEsol": 2.23, "RPBE": 2.1}}, "agreement": "r²SCAN, r²SCAN+rVV10, PBEsol and RPBE put the lowest static barrier from 2.12 to 2.38 eV, a spread of 11% of r²SCAN's value.", "diffusivity in the fastest direction": {"direction, in r²SCAN at 400 °C": "All lie within 0.2 decades.", "log₁₀ D, with D in m²/s": {"100 °C": {"r²SCAN": -37.3, "r²SCAN+rVV10": -37.7, "PBEsol": -35.8, "RPBE": -34.1}, "400 °C": {"r²SCAN": -23.1, "r²SCAN+rVV10": -23.4, "PBEsol": -22.3, "RPBE": -21.4}, "800 °C": {"r²SCAN": -16.6, "r²SCAN+rVV10": -16.7, "PBEsol": -16.0, "RPBE": -15.4}}, "activation energy at 400 °C, eV": {"r²SCAN": 2.36, "r²SCAN+rVV10": 2.39, "PBEsol": 2.25, "RPBE": 2.12}, "log₁₀ D₀ at 400 °C, with D₀ in m²/s": {"r²SCAN": -5.5, "r²SCAN+rVV10": -5.5, "PBEsol": -5.5, "RPBE": -5.5}}, "diffusivity in the slowest direction": {"direction, in r²SCAN at 400 °C": "All lie within 0.2 decades.", "log₁₀ D, with D in m²/s": {"100 °C": {"r²SCAN": -37.3, "r²SCAN+rVV10": -37.8, "PBEsol": -36.1, "RPBE": -34.3}, "400 °C": {"r²SCAN": -23.2, "r²SCAN+rVV10": -23.5, "PBEsol": -22.5, "RPBE": -21.5}, "800 °C": {"r²SCAN": -16.6, "r²SCAN+rVV10": -16.8, "PBEsol": -16.2, "RPBE": -15.6}}, "activation energy at 400 °C, eV": {"r²SCAN": 2.35, "r²SCAN+rVV10": 2.39, "PBEsol": 2.25, "RPBE": 2.12}, "log₁₀ D₀ at 400 °C, with D₀ in m²/s": {"r²SCAN": -5.6, "r²SCAN+rVV10": -5.6, "PBEsol": -5.6, "RPBE": -5.6}}, "log₁₀ of the permeability in the fastest direction, in atoms m⁻¹ s⁻¹": {"under O₂": {"100 °C": {"r²SCAN": -17.1, "r²SCAN+rVV10": -16.2, "PBEsol": -16.6, "RPBE": -21.2}, "400 °C": {"r²SCAN": -1.3, "r²SCAN+rVV10": -0.8, "PBEsol": -1.1, "RPBE": -3.6}, "800 °C": {"r²SCAN": 6.1, "r²SCAN+rVV10": 6.4, "PBEsol": 6.2, "RPBE": 4.6}}, "under H₂O and H₂": {"100 °C": {"r²SCAN": -45.3, "r²SCAN+rVV10": -44.5, "PBEsol": -47.0, "RPBE": -47.9}, "400 °C": {"r²SCAN": -15.8, "r²SCAN+rVV10": -15.3, "PBEsol": -16.7, "RPBE": -17.3}, "800 °C": {"r²SCAN": -2.0, "r²SCAN+rVV10": -1.7, "PBEsol": -2.6, "RPBE": -2.9}}}}, "the lowest form, in r²SCAN": {"form": "The guest lies 1.87 Å from the nearest site, which is one of Mo.", "guest's nearest atoms' distances, Å": {"Mo": [2.01, 2.01, 2.01], "P": [2.56, 2.56, 2.56, 2.56, 2.56, 2.56]}, "guest's Bader charge, e": -1.13, "guest's Bader volume, Å³": 8.2, "quanta of the guest's vibrations, meV": [37, 76, 76], "relaxation volume, Å³": 8.9, "strain energy of the fixed cell, eV": 0.03, "atoms around the guest (x y z from it, Å)": "Mo 0.00 2.01 0.00; Mo 1.74 -1.00 0.00; Mo -1.74 -1.00 0.00; P 0.00 -1.95 -1.65; P 0.00 -1.95 1.65; P 1.69 0.98 -1.65; P 1.69 0.98 1.65; P -1.69 0.98 -1.65; P -1.69 0.98 1.65"}, "the highest saddle for travel within the (0 0 1) plane, in r²SCAN": {"on a hop in which": "the guest moves 2.02 Å", "form": "The guest lies 1.23 Å from the nearest site, which is one of P.", "guest's nearest atoms' distances, Å": {"P": [1.57], "Mo": [2.0, 2.0]}, "guest's Bader charge, e": -1.45, "guest's Bader volume, Å³": 8.6, "quanta of the guest's vibrations across the path, meV": [79, 88], "relaxation volume, Å³": 12.7, "strain energy of the fixed cell, eV": 0.06, "atoms around the guest (x y z from it, Å)": "P 0.86 0.50 1.21; Mo -1.03 1.48 -0.85; Mo 0.77 -1.63 -0.85; P 0.82 0.47 -2.35; P -0.85 -2.41 0.84; P -2.52 0.47 0.84; Mo -2.47 -1.43 -0.80; Mo 2.48 1.43 -0.76; Mo -0.89 1.47 2.46; Mo 0.83 -1.50 2.46; P -0.82 3.28 0.82; P 2.43 -2.35 0.82; P -0.86 -2.38 -2.40; P -2.49 0.45 -2.40"}, "the highest saddle for travel in all three dimensions, in r²SCAN": {"on a hop in which": "the guest moves 2.26 Å", "form": "The guest lies 1.26 Å from the nearest site, which is one of P.", "guest's nearest atoms' distances, Å": {"P": [1.59], "Mo": [1.98]}, "guest's Bader charge, e": -1.42, "guest's Bader volume, Å³": 8.7, "quanta of the guest's vibrations across the path, meV": [51, 93], "relaxation volume, Å³": 11.1, "strain energy of the fixed cell, eV": 0.05, "atoms around the guest (x y z from it, Å)": "P 0.89 1.06 0.77; Mo 0.80 -1.49 -1.03; Mo -0.86 1.72 -0.90; P -0.83 -2.25 0.70; P -2.46 0.70 0.70; P 0.87 0.65 -2.47; Mo 0.85 -1.22 2.29; Mo -2.43 -1.24 -0.94; Mo -0.83 1.71 2.30; Mo 2.51 1.68 -0.92; P 2.44 -2.12 0.68; P -0.84 -2.19 -2.55"}, "path": {"about": "These hops can be repeated without end, with any steps between forms that differ by under 0.35 Å, which are taken to have no barrier and aren't listed. Energies here are r²SCAN's with the quicker settings, which can be 0.1 eV or more off, over form A, which is the lowest. A form with no energy wasn't fully relaxed in DFT, and its shape may be a learned potential's.", "forms": {"A": {"energy, eV": 0.0, "form": "The guest lies 1.87 Å from the nearest site, which is one of Mo.", "guest's nearest atoms' distances, Å": {"Mo": [2.01, 2.01, 2.01], "P": [2.56, 2.56, 2.56, 2.56, 2.56, 2.56]}}, "B": {"energy, eV": null, "form": "The guest lies 0.81 Å from the nearest site, which is one of P. Site with no atom of its own within 0.7 Å: P (0.8 Å from the guest). An atom of P (1.6 Å from the guest) lies off the sites, or shares one.", "guest's nearest atoms' distances, Å": {"P": [1.62]}}}, "hops": [{"from": "A", "to": "B", "in which": "the guest moves 2.02 Å", "top, eV": 2.33}, {"from": "B", "to": "A", "in which": "the guest moves 2.02 Å", "top, eV": 2.33}]}, "run_times": ["a perfect crystal, relaxed in r²SCAN in VASP, 4 runs (1 to 4 atoms): 63 to 2,263 s each on 32 vCPUs (AMD EPYC, Intel Xeon).", "a perfect crystal, relaxed in PBEsol in VASP, 3 runs (1 to 4 atoms): 40 to 911 s each on 32 vCPUs (AMD EPYC).", "a perfect crystal, relaxed in RPBE in VASP, 3 runs (1 to 4 atoms): 49 to 3,740 s each on 32 vCPUs (AMD EPYC, Intel Xeon).", "a perfect crystal, relaxed in r²SCAN+rVV10 in VASP, 3 runs (1 to 4 atoms): 50 to 1,752 s each on 32 vCPUs (AMD EPYC).", "a reference gas, relaxed in r²SCAN in VASP, with its vibrations, 3 runs (2 to 3 atoms): 197 to 478 s each on 16 vCPUs (AMD EPYC).", "a reference gas, relaxed in PBEsol in VASP, with its vibrations, 3 runs (2 to 3 atoms): 195 to 297 s each on 16 vCPUs (AMD EPYC, Intel Xeon).", "a reference gas, relaxed in RPBE in VASP, with its vibrations, 3 runs (2 to 3 atoms): 90 to 297 s each on 16 vCPUs (AMD EPYC, Intel Xeon).", "a reference gas, relaxed in r²SCAN+rVV10 in VASP, with its vibrations, 3 runs (2 to 3 atoms): 550 to 1,077 s each on 16 vCPUs (AMD EPYC).", "single points in r²SCAN and r²SCAN+rVV10 in VASP, with Bader charges by critic2, and r²SCAN's levels on the fine mesh, 4 runs (128 to 129 atoms): 2,686 to 11,549 s each on 32 vCPUs (AMD EPYC, Intel Xeon).", "a PBEsol single point in VASP, on the coarse mesh, 4 runs (128 to 129 atoms): 669 to 965 s each on 16 vCPUs (AMD EPYC, Intel Xeon).", "a RPBE single point in VASP, on the coarse mesh, 4 runs (128 to 129 atoms): 941 to 1,306 s each on 16 vCPUs (AMD EPYC).", "a search for forms and paths with the learned potential PET-MAD-S 1.6, which only proposes structures (129 atoms): 753 s on 8 vCPUs (Intel Xeon).", "a search for forms and paths with the learned potential PET-OMAD-S 1.0, which only proposes structures (129 atoms): 640 s on 8 vCPUs (AMD EPYC).", "the choice of the next runs, with any further paths from the learned potential PET-MAD-S 1.6, 4 runs: 1 to 2 s each on 4 vCPUs (AMD EPYC, Intel Xeon).", "a r²SCAN single point in VASP, to screen a proposed structure, 9 runs (129 atoms): 750 to 1,441 s each on 16 vCPUs (AMD EPYC, Intel Xeon).", "a r²SCAN relaxation in VASP, with the guest's force constants (129 atoms): 4,017 s on 32 vCPUs (AMD EPYC).", "a r²SCAN search for a saddle in VASP, with the guest's force constants and a descent to its ends, 2 runs (129 atoms): 9,235 to 18,506 s each on 32 vCPUs (Intel Xeon).", "PBEsol single points in VASP, with and without spin, 2 runs (129 atoms): 2,234 to 2,570 s each on 16 vCPUs (AMD EPYC, Intel Xeon)."]}